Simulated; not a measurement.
{"formula": "BaCaMg2", "space_group": "P4/mmm", "property": "optical response and colour of a metal", "method": {"name": "r²SCAN", "program": "dft", "known_error": "In our tests on 21 metals, its reflectance near 633 nm missed the measured one by 4 percentage points in the median, but by 19 to 28 in copper, TiN and AuAl₂, and in an earlier test by 38 in VN."}, "notes": ["The spectrum is that of independent particles, without local fields or spin–orbit coupling. The free electrons' damping isn't calculated, but taken as 0.1 eV. The transitions between bands are smeared by 0.1 eV, and their lifetimes, which would smooth peaks and dips, are left out.", "A reflectance is a flat surface's at normal incidence, and the colour is that of its mirror reflection in daylight. They and ε are means over polarisations. The film is free-standing and has that mean ε, and the sunlight is AM1.5G. The sphere is far smaller than the wavelength, and a value for a range is a mean over photon energy. The dip is the lowest clear local minimum from 390 to 750 nm, and its place is only rough.", "The lowest plasmon is taken as the first energy at which ε₁ rises through zero with an ε₂ under 2, or under 5 if that zero is sharp. The strongest peak of energy loss can lie far higher. Over 8 eV ε₁ often grazes zero, so the plasmon can be many eV wide, and another zero could have counted. Its energy hasn't been tested against measurement."], "structure": {"cell": {"a": 4.174, "c": 8.354}, "sites": [["Ba", "1a", 0, 0, 0], ["Ca", "1b", 0, 0, 0.5], ["Mg", "2h", 0.5, 0.5, 0.2886]], "relaxed_in": "r²SCAN", "starting_structure": "a calculated one from the Alexandria database"}, "values": {"unscreened_plasma_energy_of_free_electrons_eV": 3.81, "least_unscreened_plasma_energy_over_polarisations_eV": 3.48, "polarisation_of_plasmon_and_onset": "across c", "lowest_plasmon_eV": 8.71, "interband_onset_eV": null, "reflectance_percent": {"450 nm": 61, "550 nm": 57, "633 nm": 54, "650 nm": 54}, "permittivity_at_633_nm": {"ε1": -4.4, "ε2": 12}, "dip_in_reflectance": {"wavelength_nm": 410, "reflectance_percent": 52}, "interband_ε2": {"0.5 eV": 88, "0.75 eV": 33, "1 eV": 17, "1.25 eV": 10, "1.5 eV": 9.4, "2 eV": 12, "3 eV": 5.5, "5 eV": 2.2}, "plasmonic_quality_−ε1/ε2_at_633_nm": 0.37, "colour_CIELAB": {"L*": 80, "a*": -3, "b*": -3, "C*": 4}, "sunlight_absorbed_by_an_opaque_piece_percent": 35, "daylight_through_a_10_nm_film_percent": 36, "width_of_hyperbolic_range_eV": 0.0, "absorption_of_a_small_sphere_in_water_um2_per_um3": {"400 to 700 nm": 32, "700 to 1350 nm": 9.3}, "mean_interband_ε2_from_800_to_2500_nm": 25}, "ground_state": {"method": "r²SCAN", "program": "dft", "energy_above_hull_meV_per_atom": 41, "magnetic_order": "none"}, "notes_on_the_results": {"notes": ["The free electrons' plasma energy is 3.81 eV (4.0 across c and 3.5 along c). The plasmon is given for light polarised across c, where the crystal conducts best. With the transitions between bands, the lowest plasmon lies at 8.71 eV, where that polarisation's ε₁ rises through zero and ε₂, with the free electrons' part, is 0.22.", "Up to 8 eV, the mean ε₂ of the transitions between bands has a local peak of 12 at 2.0 eV. For light polarised across c, the ε₂ of the transitions between bands is already over 1 at 0.3 eV, the lowest energy that is looked at, so no onset is given. A clear window, in which it stays under 1 just above the plasmon, is looked for only where the plasmon lies under 5 eV.", "Between 0.5 and 5 eV, a small sphere of it in water absorbs with its most prominent peak at 4.24 eV, where its cross-section for each volume is 174 μm² per μm³ and ε is −2.7 + 2.2i. The sphere's plasmon needs ε₁ near −3.5 and a small ε₂.", "The remaining notes are on the crystal's structure and ground state.", "The crystal's relaxation began in space group Pmmm with 4 atoms in the primitive cell, and ended within 0.03 Å of the higher symmetry of space group P4/mmm."]}, "run_times": {"this_property": ["r²SCAN single point with independent-particle optics (4 atoms, 432 k-points, 71 bands, k·p interpolation between the k-points): 40 s on 4 vCPUs (AMD EPYC)."]}}